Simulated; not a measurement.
{"formula": "LaIr2Sn4", "space_group": "Pnma", "property": "orbital make-up of the electronic states", "method": {"name": "r²SCAN, with Löwdin's projections of the states", "program": "our DFT code", "known_error": "In our tests on 61 crystals, our DFT code and VASP agreed within 0.05 eV on a centre and 1 point on a share nine times in ten, but another choice of orbitals often changes a share by 10 to 60% of itself, and typically moves a centre by 0.1 eV, or by 0.3 for an early metal's d and 0.7 for a metal's p."}, "notes": ["Our DFT code projects the states on free atoms' orbitals, made orthogonal by Löwdin's method, and our own script averages over energy, so counts and shares are approximate.", "A shell's centre is the mean energy of the middle 80% of its filled states, over all its element's atoms, and its marks are the means around their 10% and 90% points. Its count includes its share of the bonds, so a formally empty shell has one too.", "Energies are from the Fermi level, and states are counted down to −12 eV, or −17 for La 5d, Sn 5s and Sn 5p. A shell may have gaps between its marks, so its centre is a mean and needn't be a level. Weight in a distant band can pull a mark far out, and the centre too.", "Densities of states are of both spins, and are converged to about 5%, except beside narrow peaks and in dips. Those at the Fermi level are averaged over about 0.1 eV, so beside a steep edge they take in its tail.", "The rest of the states lies in shells that aren't named, such as most elements' outer s, or in no orbital, as between the atoms. Most metals' empty p shells aren't projected on, so their neighbours' counts and shares take in part of that weight.", "The d shell of La is wide enough to take in part of the neighbours' states, so its weight in the filled states and at the Fermi level can be too high.", "The f shell of La is empty in the free atom, so its count is mixed in from other states, and its weight in the filled states and at the Fermi level depends much on the projection.", "These states are calculated without spin–orbit coupling, which would split Ir 5d and Sn 5p."], "structure": {"cell": {"a": 18.565, "b": 4.523, "c": 7.258}, "sites": [["La", "4c", 0.1416, 0.25, 0.0044], ["Ir", "4c", 0.2133, 0.25, 0.5186], ["Ir", "4c", 0.4654, 0.25, 0.7521], ["Sn", "4c", 0.0672, 0.25, 0.4778], ["Sn", "4c", 0.305, 0.25, 0.2244], ["Sn", "4c", 0.318, 0.25, 0.8066], ["Sn", "4c", 0.4681, 0.25, 0.3657]], "relaxed_in": "r²SCAN", "starting_structure": "a calculated one from the Alexandria database"}, "values": {"filled_shells": {"La 5d": {"electrons_per_atom": 2.4, "centre_eV": -3.14, "lower_mark_eV": -8.1, "upper_mark_eV": -0.7}, "La 4f": {"electrons_per_atom": 0.2, "centre_eV": -1.87, "lower_mark_eV": -5.1, "upper_mark_eV": -0.3}, "Ir 5d": {"electrons_per_atom": 8.2, "centre_eV": -2.88, "lower_mark_eV": -4.9, "upper_mark_eV": -1.4}, "Sn 5s": {"electrons_per_atom": 1.4, "centre_eV": -7.82, "lower_mark_eV": -10.2, "upper_mark_eV": -3.1}, "Sn 5p": {"electrons_per_atom": 2.5, "centre_eV": -3.58, "lower_mark_eV": -7.6, "upper_mark_eV": -0.9}}, "states_at_the_fermi_level_per_eV_per_atom": 0.25, "mean_states_per_eV_per_atom_in_ranges_from_the_fermi_level": {"−1.5 to 0 eV": 0.47, "−0.3 to 0 eV": 0.28, "0 to 0.3 eV": 0.24, "0 to 1.5 eV": 0.42}, "shares_at_the_fermi_level_percent": {"Sn 5p": 39, "Ir 5d": 26, "La 5d": 17, "Sn 5s": 7, "La 4f": 4, "the rest": 8}, "states_at_the_fermi_level_per_eV_per_atom_of_its_element": {"La 5d": 0.3, "La 4f": 0.073, "Ir 5d": 0.23, "Sn 5s": 0.031, "Sn 5p": 0.17}}, "ground_state": {"method": "r²SCAN", "program": "our DFT code", "energy_above_hull_meV_per_atom": 0, "magnetic_order": "none"}, "notes_on_the_results": {"notes": ["Within 1.5 eV of the Fermi level the density of states, per eV and atom and averaged over about 0.1 eV, is highest (0.89) at the upper end of that range. Within 1.5 eV of the Fermi level it is lowest (0.23) at +0.15 eV."]}, "run_times": {"this_property": ["Our DFT code, r²SCAN single point with density of states (28 atoms, 120 k-points, 540-point k-mesh for the density of states): 4.9 min on 16 vCPUs (Intel Xeon)."]}}